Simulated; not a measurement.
{"formula": "PtHg2", "space_group": "P4/mmm", "property": "relaxed structure and formation energy", "method": {"name": "r²SCAN", "program": "our DFT code", "known_error": "On alloys and other crystals with few anions or none in our tests, it missed measured formation enthalpies by 0.05 eV per atom and volumes by 1.5% on average. Its competing phases and elements may have used one too. Put on one zero, their energies agreed within 0.13 meV per atom in nine of ten, but about one magnetic run in fifty ended in another state."}, "notes": ["A learned potential took the relaxation's first steps, and DFT finished it. No distortion of lower symmetry was looked for, except any that an order of spins or orbitals brings, so the crystal may be unstable against one.", "The values with spin–orbit coupling rest on a further run, with no atom moved. All the others leave it out. In our tests on six compounds, our DFT code and VASP differed by 0.01 eV per atom on average in the coupling's effect on the formation energy.", "The hull is built from a list of measured and predicted phases of these elements, in the same method. Most of those were relaxed by a learned potential and then loosely by DFT, which in a few left the potential's cell as it was.", "In our tests the cohesive energies of 22 transition metals missed by 0.4 eV per atom on average, and a compound carries its elements' errors in proportion.", "The states at the Fermi level are averaged over about 0.1 eV.", "The formation energy is relative to fcc Pt and solid Hg.", "Our list of phases has no other structure of this formula, so none was compared."], "values": {"formation_energy_eV_per_atom": -0.109, "energy_above_hull_meV_per_atom": 19, "cohesive_energy_eV_per_atom": 2.31, "band_gap_eV": 0.0, "states_at_fermi_level_per_eV_per_atom": 0.3, "unenhanced_sommerfeld_coefficient_mJ_per_K2_per_mol_of_atoms": 0.71, "density_g_per_cm3": 14.77, "volume_Å3_per_atom": 22.34, "magnetic_order": "none", "formation_energy_with_spin_orbit_eV_per_atom": -0.122, "band_gap_with_spin_orbit_eV": 0.0, "states_at_fermi_level_with_spin_orbit_per_eV_per_atom": 0.3, "dimensions_of_bonding": 3, "is_polar": false, "nearest_neighbours_Å": {"Pt–Hg": 2.8}, "neighbours": {"Pt": "8 Hg at 2.80 Å and 2 Pt at 2.95 Å", "Hg": "4 Pt at 2.80 Å and 6 Hg (2 at 2.95 and 4 at 3.37 Å)"}, "lowest_mixture_of_other_formulas": [{"formula": "PtHg4", "space_group": "Im-3m", "share_of_atoms": 0.833, "formation_energy_eV_per_atom": -0.153, "structure_is_from": "the Materials Project"}, {"formula": "Pt", "share_of_atoms": 0.167}], "energy_above_that_mixture_meV_per_atom": 19}, "measured": ["Measured at an unlisted temperature: a = 4.687 Å and c = 2.913 Å (Monatshefte für Chemie 84, 211, 1953; COD 1523216). The relaxed volume is 4.8% larger.", "Measured: density 15.6 g/cm³ (PtHg2 type, tetragonal, calculated from lattice parameters).", "Measured: formation enthalpy -44.4 kJ/mol (quoted).", "Measured: formation enthalpy -5.5 kcal/mol.", "Measured: volume 21.33 Å³/atom (diffraction)."], "structure": {"cell": {"a": 4.766, "c": 2.951}, "sites": [["Pt", "1a", 0, 0, 0], ["Hg", "2e", 0, 0.5, 0.5]], "relaxed_in": "r²SCAN", "before_relaxation": {"source": "a measured one from the Crystallography Open Database", "space_group": "P4/mmm", "cell": {"a": 4.687, "c": 2.913}, "sites": [["Pt", "1a", 0, 0, 0], ["Hg", "2e", 0, 0.5, 0.5]]}}, "notes_on_the_results": {"notes": ["The relaxed crystal is itself among the listed phases, one from the Materials Project, and the Materials Project or the COD lists a sample in its space group.", "No lower state came from starting with parallel spins."]}, "run_times": {"relaxation_and_ground_state": ["Our DFT code, r²SCAN single point, 4 runs (3 atoms): from 4 s (128 k-points, spin-polarised) to 12 s (504 k-points, spin-polarised, light settings) on 4 vCPUs (AMD EPYC), summing to 30 s.", "Our DFT code, r²SCAN relaxation (3 atoms, 576 k-points, 4 steps): 13 s on 4 vCPUs (AMD EPYC).", "Our DFT code, r²SCAN relaxation (3 atoms, 3,000 k-points, 5 steps): 10 s on 16 vCPUs (AMD EPYC).", "Our DFT code, r²SCAN single point with band energies (3 atoms, 648 k-points, bands at 301 k-points): 14 s on 4 vCPUs (AMD EPYC).", "Our DFT code, r²SCAN single point with density of states (3 atoms, 2,000 k-points): 18 s on 4 vCPUs (AMD EPYC).", "Our DFT code, r²SCAN+SOC single point with density of states (3 atoms, 2,000 k-points): 12 s on 16 vCPUs (AMD EPYC).", "Together these used 11 vCPU-minutes."]}}